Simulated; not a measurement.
{"formula": "YAg2Au4Al", "space_group": "R-3m", "property": "relaxed structure and formation energy", "method": {"name": "r²SCAN", "program": "dft", "known_error": "On alloys and other crystals with few anions or none in our tests, it missed measured formation enthalpies by 0.05 eV per atom and volumes by 1.5% on average. Its competing phases and elements may have used any of our builds. Put on one zero, their energies agreed within 0.13 meV per atom in nine of ten, but about one magnetic run in fifty ended in another state."}, "notes": ["A learned potential took the relaxation's first steps, and DFT finished it. No distortion of lower symmetry was looked for, except any that an order of spins or orbitals brings, so the crystal may be unstable against one.", "The values with spin–orbit coupling rest on a further run, with no atom moved. All the others leave it out.", "The hull is built from a list of measured and predicted phases of these elements, in the same method. Most of those were relaxed by a learned potential and then loosely by DFT, which in a few left the potential's cell as it was.", "In our tests the cohesive energies of 22 transition metals missed by 0.4 eV per atom on average, and a compound carries its elements' errors in proportion.", "The states at the Fermi level are averaged over about 0.1 eV.", "A label such as Au1 counts that element's sites, in the structure's order.", "The formation energy is relative to hcp Y (ferromagnetic in r²SCAN, unlike the real metal; the moments lower that metal by about 40 meV per Y atom), fcc Ag, fcc Au and fcc Al.", "Our list of phases has no other structure of this formula, so none was compared."], "caution": "Some of these results are doubtful; see the notes after them.", "structure": {"cell": {"a": 4.735, "c": 22.79}, "sites": [["Y", "3a", 0, 0, 0], ["Ag", "6c", 0, 0, 0.2564], ["Au", "6c", 0, 0, 0.1333], ["Au", "6c", 0, 0, 0.3872], ["Al", "3b", 0, 0, 0.5]], "relaxed_in": "r²SCAN", "before_relaxation": {"source": "a calculated one from the Alexandria database", "space_group": "R-3m", "cell": {"a": 4.787, "c": 22.878}, "sites": [["Y", "3a", 0, 0, 0], ["Ag", "6c", 0, 0, 0.2569], ["Au", "6c", 0, 0, 0.133], ["Au", "6c", 0, 0, 0.3867], ["Al", "3b", 0, 0, 0.5]]}}, "values": {"formation_energy_eV_per_atom": -0.413, "energy_above_hull_meV_per_atom": 93, "cohesive_energy_eV_per_atom": 3.81, "band_gap_eV": 0.0, "states_at_fermi_level_per_eV_per_atom": 0.26, "unenhanced_sommerfeld_coefficient_mJ_per_K2_per_mol_of_atoms": 0.62, "density_g_per_cm3": 12.61, "volume_Å3_per_atom": 18.43, "magnetic_order": "none", "formation_energy_with_spin_orbit_eV_per_atom": -0.418, "band_gap_with_spin_orbit_eV": 0.0, "states_at_fermi_level_with_spin_orbit_per_eV_per_atom": 0.27, "dimensions_of_bonding": 3, "is_polar": false, "nearest_neighbours_Å": {"Au–Al": 2.57, "Ag–Au": 2.78, "Y–Au": 3.0}, "neighbours": {"Y": "8 Au (6 at 3.00 and 2 at 3.04 Å) and 6 Ag at 3.25 Å", "Ag": "8 Au at 2.78 to 3.02 Å and 3 Y at 3.25 Å", "Au1": "4 Ag (1 at 2.81 and 3 at 3.02 Å), 3 Al at 2.84 Å, 1 Y at 3.04 Å and 6 Au (3 at 3.13 and 3 at 3.28 Å)", "Au2": "1 Al at 2.57 Å, 4 Ag (3 at 2.78 and 1 at 2.98 Å), 3 Y at 3.00 Å and 3 Au at 3.28 Å", "Al": "8 Au (2 at 2.57 and 6 at 2.84 Å) [cube]"}, "shortest_distances_of_other_pairs_Å": {"Ag–Al": 3.41}, "lowest_mixture_of_other_formulas": [{"formula": "Y2Au9Al3", "space_group": "C2/c", "share_of_atoms": 0.583, "formation_energy_eV_per_atom": -0.651, "structure_is_from": "Alexandria"}, {"formula": "Ag", "share_of_atoms": 0.25}, {"formula": "YAu3", "space_group": "Pmmn", "share_of_atoms": 0.167, "formation_energy_eV_per_atom": -0.759, "structure_is_from": "the Materials Project"}], "energy_above_that_mixture_meV_per_atom": 93}, "notes_on_the_results": {"notes": ["In a separate calculation of its elastic constants at 0 K, a strain lowered the structure's energy, so it came out mechanically unstable. These values are for it undistorted.", "No lower state came from starting with parallel spins."]}, "run_times": {"relaxation_and_ground_state": ["The learned potential PET-MAD, first guess at the structure, which DFT may not use (8 atoms): 8 s on 4 vCPUs (AMD EPYC).", "r²SCAN single point, 5 runs (8 atoms): from 7 s (256 k-points, light settings) to 21 s (784 k-points) on 4 vCPUs, summing to 66 s.", "r²SCAN relaxation (8 atoms, 256 k-points, 5 steps): 29 s on 4 vCPUs (Intel Xeon).", "r²SCAN relaxation (8 atoms, 784 k-points, 5 steps): 12 s on 16 vCPUs (AMD EPYC).", "r²SCAN single point with band energies (8 atoms, 338 k-points, bands at 154 k-points): 9 s on 16 vCPUs (AMD EPYC).", "r²SCAN single point with density of states (8 atoms, 108 k-points, 864-point k-mesh for the density of states): 13 s on 4 vCPUs (AMD EPYC).", "r²SCAN+SOC single point with density of states (8 atoms, 108 k-points, 864-point k-mesh for the density of states): 26 s on 16 vCPUs (Intel Xeon).", "Together these used 20 vCPU-minutes."]}}